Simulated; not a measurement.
{"formula": "Ba2MgAu4Si3", "space_group": "P-4m2", "property": "relaxed structure and formation energy", "method": {"name": "r²SCAN", "program": "our DFT code", "known_error": "On alloys and other crystals with few anions or none in our tests, it missed measured formation enthalpies by 0.05 eV per atom and volumes by 1.5% on average. Its competing phases and elements may have used any of our builds. Put on one zero, their energies agreed within 0.13 meV per atom in nine of ten, but about one magnetic run in fifty ended in another state."}, "notes": ["A learned potential took the relaxation's first steps, and DFT finished it. No distortion of lower symmetry was looked for, except any that an order of spins or orbitals brings, so the crystal may be unstable against one.", "The values with spin–orbit coupling rest on a further run, with no atom moved. All the others leave it out. In our tests on six compounds, our DFT code and VASP differed by 0.01 eV per atom on average in the coupling's effect on the formation energy.", "The hull is built from a list of measured and predicted phases of these elements, in the same method. Most of those were relaxed by a learned potential and then loosely by DFT, which in a few left the potential's cell as it was.", "In our tests the cohesive energies of 22 transition metals missed by 0.4 eV per atom on average, and a compound carries its elements' errors in proportion.", "The states at the Fermi level are averaged over about 0.1 eV.", "A label such as Au1 counts that element's sites, in the structure's order.", "The formation energy is relative to bcc Ba, hcp Mg, fcc Au and diamond Si.", "Our list of phases has no other structure of this formula, so none was compared."], "structure": {"cell": {"a": 4.555, "c": 10.559}, "sites": [["Ba", "2g", 0, 0.5, 0.2561], ["Mg", "1a", 0, 0, 0], ["Au", "1c", 0.5, 0.5, 0.5], ["Au", "1d", 0, 0, 0.5], ["Au", "2g", 0, 0.5, 0.8681], ["Si", "1b", 0.5, 0.5, 0], ["Si", "2g", 0, 0.5, 0.6232]], "relaxed_in": "r²SCAN", "before_relaxation": {"source": "a calculated one from the Alexandria database", "space_group": "P-4m2", "cell": {"a": 4.596, "c": 10.632}, "sites": [["Ba", "2g", 0, 0.5, 0.256], ["Mg", "1a", 0, 0, 0], ["Au", "1c", 0.5, 0.5, 0.5], ["Au", "1d", 0, 0, 0.5], ["Au", "2g", 0, 0.5, 0.8675], ["Si", "1b", 0.5, 0.5, 0], ["Si", "2g", 0, 0.5, 0.6226]]}}, "values": {"formation_energy_eV_per_atom": -0.538, "energy_above_hull_meV_per_atom": 67, "cohesive_energy_eV_per_atom": 3.89, "band_gap_eV": 0.0, "states_at_fermi_level_per_eV_per_atom": 0.35, "unenhanced_sommerfeld_coefficient_mJ_per_K2_per_mol_of_atoms": 0.82, "density_g_per_cm3": 8.88, "volume_Å3_per_atom": 21.91, "magnetic_order": "none", "formation_energy_with_spin_orbit_eV_per_atom": -0.559, "band_gap_with_spin_orbit_eV": 0.0, "states_at_fermi_level_with_spin_orbit_per_eV_per_atom": 0.35, "dimensions_of_bonding": 3, "is_polar": false, "nearest_neighbours_Å": {"Au–Si": 2.59, "Mg–Au": 2.67, "Ba–Au": 3.44}, "neighbours": {"Ba": "8 Au (4 at 3.44 and 4 at 3.48 Å), 6 Si (4 at 3.46 and 2 at 3.54 Å) and 2 Mg at 3.54 Å [1 more Si at 3.88 Å]", "Mg": "4 Au at 2.67 Å, 4 Si at 3.22 Å and 4 Ba at 3.54 Å", "Au1 and Au2": "4 Si at 2.62 Å, 4 Au at 3.22 Å and 4 Ba at 3.44 Å", "Au3": "3 Si (1 at 2.59 and 2 at 2.67 Å), 2 Mg at 2.67 Å and 4 Ba at 3.48 Å", "Si1": "4 Au at 2.67 Å, 4 Mg at 3.22 Å and 4 Ba at 3.54 Å [distorted cuboctahedron]", "Si2": "5 Au (1 at 2.59 and 4 at 2.62 Å) and 4 Ba at 3.46 Å [1 more Ba at 3.88 Å]"}, "lowest_mixture_of_other_formulas": [{"formula": "BaAu3Si", "space_group": "P4/nmm", "share_of_atoms": 0.394, "formation_energy_eV_per_atom": -0.612, "structure_is_from": "OQMD"}, {"formula": "Ba2AuSi3", "space_group": "Fddd", "share_of_atoms": 0.33, "formation_energy_eV_per_atom": -0.658, "structure_is_by_analogy": true}, {"formula": "MgAu", "space_group": "Pm-3m", "share_of_atoms": 0.2, "formation_energy_eV_per_atom": -0.61, "structure_is_from": "the Materials Project"}, {"formula": "Ba4Au3Si20", "space_group": "Pm-3n", "share_of_atoms": 0.076, "formation_energy_eV_per_atom": -0.325, "structure_is_from": "the Materials Project"}], "energy_above_that_mixture_meV_per_atom": 67}, "notes_on_the_results": {"notes": ["No lower state came from starting with parallel spins."]}, "run_times": {"relaxation_and_ground_state": ["The learned potential PET-MAD, first guess at the structure, which DFT may not use (10 atoms): 17 s on 4 vCPUs (AMD EPYC).", "Our DFT code, r²SCAN single point, 5 runs (10 atoms): from 11 s (144 k-points, light settings) to 30 s (384 k-points) on 4 vCPUs (AMD EPYC), summing to 99 s.", "Our DFT code, r²SCAN relaxation (10 atoms, 192 k-points, 5 steps): 11 s on 16 vCPUs (AMD EPYC).", "Our DFT code, r²SCAN single point with band energies (10 atoms, 196 k-points, bands at 121 k-points): 16 s on 16 vCPUs (AMD EPYC).", "Our DFT code, r²SCAN single point with density of states (10 atoms, 147 k-points, 1,176-point k-mesh for the density of states): 11 s on 16 vCPUs (AMD EPYC).", "Our DFT code, r²SCAN+SOC single point with density of states (10 atoms, 147 k-points, 1,176-point k-mesh for the density of states): 39 s on 16 vCPUs (AMD EPYC).", "Together these used 28 vCPU-minutes."]}}